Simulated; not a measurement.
{"formula": "Sr3Au2In", "space_group": "P4/mmm", "property": "orbital make-up of the electronic states", "method": {"name": "r²SCAN, with Löwdin's projections of the states", "program": "our DFT code", "known_error": "In our tests on 61 crystals, our DFT code and VASP agreed within 0.05 eV on a centre and 1 point on a share nine times in ten, but another choice of orbitals often changes a share by 10 to 60% of itself, and typically moves a centre by 0.1 eV, or by 0.3 for an early metal's d and 0.7 for a metal's p."}, "notes": ["Our DFT code projects the states on free atoms' orbitals, made orthogonal by Löwdin's method, and our own script averages over energy, so counts and shares are approximate.", "A shell's centre is the mean energy of the middle 80% of its filled states, over all its element's atoms, and its marks are the means around their 10% and 90% points. Its count includes its share of the bonds, so a formally empty shell has one too.", "Energies are from the Fermi level, and states are counted down to −12 eV, or −17 for In 5s and In 5p. A shell may have gaps between its marks, so its centre is a mean and needn't be a level. Weight in a distant band can pull a mark far out, and the centre too.", "Densities of states are of both spins, and are converged to about 5%, except beside narrow peaks and in dips. Those at the Fermi level are averaged over about 0.1 eV, so beside a steep edge they take in its tail.", "The rest of the states lies in shells that aren't named, such as most elements' outer s, or in no orbital, as between the atoms. Most metals' empty p shells aren't projected on, so their neighbours' counts and shares take in part of that weight.", "The empty d shell of Sr is projected on for the shares, and not for the counts.", "The d shell of Sr is wide enough to take in part of the neighbours' states, so its weight at the Fermi level can be too high.", "These states are calculated without spin–orbit coupling, which would split Au 5d and In 5p."], "structure": {"cell": {"a": 3.815, "c": 12.142}, "sites": [["Sr", "1a", 0, 0, 0], ["Sr", "2g", 0, 0, 0.3152], ["Au", "2h", 0.5, 0.5, 0.1588], ["In", "1d", 0.5, 0.5, 0.5]], "relaxed_in": "r²SCAN", "starting_structure": "a calculated one from the Alexandria database"}, "values": {"filled_shells": {"Au 5d": {"electrons_per_atom": 9.9, "centre_eV": -4.5, "lower_mark_eV": -4.9, "upper_mark_eV": -4.0}, "In 5s": {"electrons_per_atom": 1.6, "centre_eV": -5.03, "lower_mark_eV": -6.3, "upper_mark_eV": -2.7}, "In 5p": {"electrons_per_atom": 2.8, "centre_eV": -1.07, "lower_mark_eV": -3.7, "upper_mark_eV": -0.2}}, "states_at_the_fermi_level_per_eV_per_atom": 0.57, "mean_states_per_eV_per_atom_in_ranges_from_the_fermi_level": {"−1.5 to 0 eV": 0.48, "−0.3 to 0 eV": 0.7, "0 to 0.3 eV": 0.6, "0 to 1.5 eV": 0.54}, "shares_at_the_fermi_level_percent": {"Sr 4d": 51, "In 5p": 21, "Au 5d": 2, "In 5s": 1, "the rest": 24}, "states_at_the_fermi_level_per_eV_per_atom_of_its_element": {"Sr 4d": 0.59, "Au 5d": 0.041, "In 5s": 0.042, "In 5p": 0.71}}, "ground_state": {"method": "r²SCAN", "program": "our DFT code", "energy_above_hull_meV_per_atom": 54, "magnetic_order": "none"}, "notes_on_the_results": {"notes": ["Within 1.5 eV of the Fermi level the density of states, per eV and atom and averaged over about 0.1 eV, is highest (0.79) at −0.25 eV. Within 1.5 eV of the Fermi level it is lowest (0.20) at the lower end of that range."]}, "run_times": {"this_property": ["Our DFT code, r²SCAN single point with density of states, 2 runs (6 atoms, 243 k-points, 1,734-point k-mesh for the density of states): 46 to 48 s each on 4 vCPUs (Intel Xeon).", "Of these, the runs added for the analysis of the shells (methods run: r²SCAN) used 3.2 vCPU-minutes.", "Of these, the runs added for the analysis of the Fermi level (methods run: r²SCAN) used 3.1 vCPU-minutes.", "A calculation may also rest on runs that weren't added for it."]}}